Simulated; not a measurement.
{"formula": "BeAl2Po4", "space_group": "I-4", "property": "refractive index and optical absorption", "method": {"name": "r²SCAN+rVV10 by independent particles, moved to HSE06's gap, without excitons, local fields, phonons or spin–orbit coupling", "program": "dft", "known_error": "In our test on PbTe, whose gap spin–orbit coupling nearly closes, this method falsely made it a solar cell of 28% efficiency."}, "notes": ["If p, d or f levels of Po form a band edge, spin–orbit coupling mixes them, which can shrink the spread between polarisations.", "The onsets share the error of HSE06's gap. We have no test against measurement on compounds of Po or At, and in our tests on 56 of Tl, Pb or Bi, HSE06 without spin–orbit coupling missed the measured gap by 0.5 eV on average, and was usually too wide.", "The remaining notes are on the crystal's structure and ground state.", "Nearly all the compounds of Po from which the hull is built are copies of like elements' compounds, so a missing competing phase is likelier than usual.", "Without spin–orbit coupling, the gap in r²SCAN+rVV10 of a compound of Pb, Bi or Po can be far wider than the real one, as it is in PbTe and Bi₂Te₃.", "With spin–orbit coupling a gap in r²SCAN+rVV10 is usually too narrow, so it needn't be nearer the real one than the gap without."], "caution": "Some of these results are doubtful; see the notes after them.", "values": {"refractive_index_at_long_wavelengths": 3.05, "electronic_permittivity": 9.32, "refractive_index_at_589_nm": 3.55, "refractive_index_at_589_nm_by_polarisation": {"across c": 3.54, "along c": 3.55}, "birefringence_at_long_wavelengths": 0.031, "birefringence_at_589_nm": 0.012, "abbe_number": null, "onset_of_direct_absorption_at_1_per_μm_eV": 1.67, "onset_above_band_gap_eV": 0.06, "onset_of_direct_absorption_at_10_per_μm_eV": 2.54, "direct_absorption_at_589_nm_per_μm": 3.5, "efficiency_of_an_ideal_solar_cell_0.5_μm_thick_by_direct_absorption_percent": 27.6}, "structure": {"cell": {"a": 6.035, "c": 12.092}, "sites": [["Be", "2a", 0, 0, 0], ["Al", "2b", 0, 0, 0.5], ["Al", "2c", 0, 0.5, 0.25], ["Po", "8g", 0.2164, 0.2581, 0.8703]], "relaxed_in": "r²SCAN+rVV10", "starting_structure": "a guess, made by putting other elements into another crystal's structure, with its cell estimated from like compounds, by learned potentials and a fit to DFT's volumes"}, "ground_state": {"method": "r²SCAN+rVV10", "program": "dft", "energy_above_hull_meV_per_atom": 0, "magnetic_order": "none"}, "notes_on_the_results": {"notes": ["Spin–orbit coupling takes much of HSE06's gap, so this spectrum, which lacks it, may be far from the real one.", "Every transition is moved up by 0.21 eV, which makes the least direct gap 1.61 eV, as in HSE06. That is also its band gap.", "The transition across r²SCAN+rVV10's least direct gap, at Γ, is allowed: its Kane energy 2|p|²/m is 8.20 eV, as a mean over polarisations (12 across c and 0.00 along c). That is summed over the 2 transitions within about 0.03 eV of the lowest. Another strong transition lies only 0.09 eV higher, and isn't counted.", "Some polarisation reaches 1 per μm at 1.65 eV, and at 1.74 eV all of them do, a spread of 0.09 eV. By axis, it is first reached at 1.65 eV across c and 1.74 eV along c.", "Up to 9 eV, the mean ε₂, smoothed by 0.1 eV, has a peak of 19 at 4.6 eV.", "Light of 589 nm lies above the direct gap, so the index there is the real part of a complex one, which we haven't tested and which can change fast with the wavelength. The mean index rises by 0.5529 from 656 to 486 nm, for an Abbe number of 4.6, which doesn't count, since the crystal absorbs at or near those wavelengths.", "Sunlight (AM1.5G) offers 25.2 mA/cm² above the band gap of 1.61 eV, of which a film 500 nm thick on a mirror, with no reflection at its front, absorbs 22.9. With only the radiative loss of a perfect absorber with that gap, a film's efficiency would be 27.6%.", "Spin–orbit coupling, which is left out, narrows the least direct gap by 0.86 eV, and may move the onsets by as much. The absorption at 589 nm could then be much stronger. A solar cell's efficiency could be far from this one."]}, "run_times": {"this_property": ["HSE06 single point with band energies (7 atoms, 75 k-points, bands at 4 k-points): 49 s on 16 vCPUs (Intel Xeon).", "r²SCAN+rVV10 single point with independent-particle optics, 2 runs (7 atoms, 75 k-points): 19 s (1 k-point for the optics, 12 empty bands) and 84 s (39 empty bands, k·p interpolation between the k-points) on 4 vCPUs (AMD EPYC).", "Together these used 20 vCPU-minutes."]}}